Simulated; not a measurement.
{"formula": "HfMn2Ni9", "space_group": "P4/mmm", "property": "relaxed structure and formation energy", "method": {"name": "r²SCAN", "program": "dft", "known_error": "On magnetic metals in our tests, it missed measured formation enthalpies by 0.08 eV per atom and volumes by 2% on average. Its competing phases and elements may have used any of our builds. Put on one zero, their energies agreed within 0.13 meV per atom in nine of ten, but about one magnetic run in fifty ended in another state."}, "notes": ["A learned potential took the relaxation's first steps, and DFT finished it. No distortion of lower symmetry was looked for, except any that an order of spins or orbitals brings, so the crystal may be unstable against one.", "The values with spin–orbit coupling rest on a further run, with no atom moved and the spins started along c. All the others leave it out.", "The hull is built from a list of measured and predicted phases of these elements, in the same method. Most of those were relaxed by a learned potential and then loosely by DFT, which in a few left the potential's cell as it was.", "In our tests the cohesive energies of 22 transition metals missed by 0.4 eV per atom on average, and a compound carries its elements' errors in proportion.", "The states at the Fermi level are averaged over about 0.1 eV.", "A label such as Ni1 counts that element's sites, in the structure's order.", "The formation energy is relative to hcp Hf, antiferromagnetic δ-Mn (lower in r²SCAN than its usual form) and ferromagnetic fcc Ni.", "Our list of phases has no other structure of this formula, so none was compared.", "r²SCAN can give a metal moments that are too large, or that the real one lacks, and can choose the wrong order."], "structure": {"cell": {"a": 3.61, "c": 10.77}, "sites": [["Hf", "1a", 0, 0, 0], ["Mn", "2g", 0, 0, 0.3397], ["Ni", "1c", 0.5, 0.5, 0], ["Ni", "2e", 0, 0.5, 0.5], ["Ni", "2h", 0.5, 0.5, 0.3366], ["Ni", "4i", 0, 0.5, 0.1761]], "relaxed_in": "r²SCAN", "before_relaxation": {"source": "a calculated one from the Alexandria database", "space_group": "P4/mmm", "cell": {"a": 3.637, "c": 10.798}, "sites": [["Hf", "1a", 0, 0, 0], ["Mn", "2g", 0, 0, 0.3395], ["Ni", "1c", 0.5, 0.5, 0], ["Ni", "2e", 0, 0.5, 0.5], ["Ni", "2h", 0.5, 0.5, 0.3368], ["Ni", "4i", 0, 0.5, 0.1762]]}}, "values": {"formation_energy_eV_per_atom": -0.268, "energy_above_hull_meV_per_atom": 33, "cohesive_energy_eV_per_atom": 4.83, "band_gap_eV": 0.0, "states_at_fermi_level_per_eV_per_atom": 0.54, "unenhanced_sommerfeld_coefficient_mJ_per_K2_per_mol_of_atoms": 1.27, "density_g_per_cm3": 9.66, "volume_Å3_per_atom": 11.7, "magnetic_order": "ferromagnetic", "kind_of_order_is_decided_in_this_method": true, "net_moment_μB_per_formula_unit": 11.23, "formation_energy_with_spin_orbit_eV_per_atom": -0.27, "band_gap_with_spin_orbit_eV": 0.0, "states_at_fermi_level_with_spin_orbit_per_eV_per_atom": 0.55, "dimensions_of_bonding": 3, "is_polar": false, "nearest_neighbours_Å": {"Mn–Ni": 2.5, "Ni–Ni": 2.5, "Hf–Ni": 2.55}, "neighbours": {"Hf": "12 Ni (4 at 2.55 and 8 at 2.62 Å) [cuboctahedron]", "Mn": "12 Ni (4 at 2.50, 4 at 2.52 and 4 at 2.55 Å) [cuboctahedron]", "Ni1": "4 Hf at 2.55 Å and 8 Ni at 2.62 Å [cuboctahedron]", "Ni2": "4 Mn at 2.50 Å and 8 Ni (4 at 2.52 and 4 at 2.55 Å) [cuboctahedron]", "Ni3": "8 Ni (4 at 2.50 and 4 at 2.52 Å) and 4 Mn at 2.55 Å [cuboctahedron]", "Ni4": "8 Ni (2 at 2.50, 4 at 2.55 and 2 at 2.62 Å), 2 Mn at 2.52 Å and 2 Hf at 2.62 Å [cuboctahedron]"}, "shortest_distances_of_other_pairs_Å": {"Mn–Mn": 3.45, "Hf–Hf": 3.61, "Hf–Mn": 3.66}, "lowest_mixture_of_other_formulas": [{"formula": "MnNi3", "space_group": "Pm-3m", "share_of_atoms": 0.667, "formation_energy_eV_per_atom": -0.203, "structure_is_from": "the Materials Project"}, {"formula": "HfNi3", "space_group": "R-3m", "share_of_atoms": 0.333, "formation_energy_eV_per_atom": -0.498, "structure_is_from": "the Materials Project"}], "energy_above_that_mixture_meV_per_atom": 33}, "notes_on_the_results": {"notes": ["The relaxed crystal is itself among the listed phases, one from Alexandria."]}, "run_times": {"relaxation_and_ground_state": ["The learned potential PET-OMat, first guess at the structure, which DFT may not use (12 atoms): 9 s on 4 vCPUs (AMD EPYC).", "r²SCAN single point, 4 runs (12 atoms, spin-polarised): from 11 s (100 k-points) to 56 s (256 k-points, light settings) on 4 vCPUs, summing to 99 s.", "r²SCAN single point, 14 runs (spin-polarised): from 11 s (24 atoms, 128 k-points, light settings) to 93 s (48 atoms, 64 k-points, light settings) on 16 vCPUs, summing to 7.5 min.", "r²SCAN relaxation, 2 runs (spin-polarised, 5 steps): 20 s (12 atoms, 300 k-points) and 43 s (24 atoms, 392 k-points) on 16 vCPUs.", "r²SCAN single point with band energies (12 atoms, 784 k-points, bands at 170 k-points, spin-polarised): 51 s on 16 vCPUs (Intel Xeon).", "r²SCAN single point with density of states (12 atoms, 128 k-points, 1,024-point k-mesh for the density of states, spin-polarised): 12 s on 16 vCPUs (Intel Xeon).", "r²SCAN+SOC single point with density of states (12 atoms, 128 k-points, 1,024-point k-mesh for the density of states): 77 s on 16 vCPUs (Intel Xeon).", "Together these used 3.0 vCPU-hours."]}}